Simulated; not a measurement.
{"material": "amorphous Si₇₀B₃₀ oxide", "nominal_atomic_percent": {"B": 10.53, "O": 64.91, "Si": 24.56}, "how_its_cells_were_made": "The learned potential PET-MAD-S 1.6 cooled 6 melts of about 98 atoms (starting temperature 4400 to 4500 K) at 120 K/ps, with its pressure corrected to DFT's, to 45% of their starting temperature, and then to 300 K in a few ps. VASP, in r²SCAN+rVV10 without spin, then relaxed each glass's atoms and volume at 0 K. Springs kept the hot anions from pairing. So fast a quench leaves more disorder than a real glass has, and the composition may really crystallise or unmix.", "cell": "Number 2 of 6. One cell's values scatter about the glass's.", "atoms_in_the_cell": {"B": 10, "O": 63, "Si": 24}, "structure": {"method": "A learned potential's quench, last relaxed in r²SCAN+rVV10 by our DFT code.", "cubic_cell_side_angstrom": 11.258, "positions_angstrom": {"B": [[4.48, 4.2, 2.04], [5.69, 7.6, 3.01], [0.92, 5.8, 2.01], [6.7, 6.54, 6.58], [5.11, 0.95, 10.71], [1.67, 1.44, 8.21], [2.53, 5.32, 6.3], [11.08, 10.23, 1.21], [4.17, 7.88, 2.06], [0.56, 6.56, 6.02]], "O": [[5.05, 7.88, 7.89], [8.27, 2.95, 5.74], [7.24, 7.8, 9.23], [11.2, 8.91, 4.28], [7.97, 2.96, 3.21], [1.94, 10.11, 5.58], [5.19, 0.28, 9.52], [7.44, 3.08, 0.67], [3.25, 6.2, 7.05], [10.81, 10.0, 6.67], [6.49, 10.1, 7.86], [8.55, 0.84, 1.54], [3.86, 8.38, 5.59], [4.41, 10.91, 4.98], [1.44, 8.06, 10.54], [8.91, 3.02, 8.6], [5.69, 3.87, 2.56], [0.8, 2.5, 8.14], [5.59, 6.38, 5.79], [10.65, 2.11, 10.29], [4.72, 6.67, 2.55], [10.98, 4.55, 9.28], [6.89, 5.67, 7.63], [1.16, 5.38, 6.36], [1.61, 5.89, 0.84], [0.87, 10.59, 0.34], [0.74, 6.96, 2.73], [6.08, 0.81, 0.42], [0.42, 4.61, 2.42], [6.89, 7.38, 3.52], [3.39, 4.0, 2.83], [6.07, 5.62, 10.19], [10.4, 3.85, 4.61], [11.04, 9.62, 9.28], [10.67, 10.87, 2.32], [6.5, 1.26, 4.61], [7.86, 5.32, 2.13], [4.37, 4.57, 0.74], [3.87, 10.32, 7.45], [9.08, 0.86, 4.13], [1.51, 2.86, 4.12], [9.4, 7.22, 3.09], [9.59, 4.9, 6.98], [8.17, 1.13, 10.24], [8.24, 5.47, 4.79], [10.7, 2.21, 2.55], [10.53, 9.05, 0.68], [1.83, 3.19, 10.45], [5.37, 1.12, 6.94], [0.99, 7.79, 6.44], [8.65, 5.54, 9.47], [5.07, 8.79, 2.62], [1.23, 0.17, 8.08], [4.14, 3.99, 9.48], [4.03, 2.2, 4.78], [10.83, 6.49, 5.08], [9.82, 0.52, 8.32], [2.97, 1.71, 8.58], [3.17, 8.07, 1.21], [4.07, 1.8, 10.96], [7.3, 7.8, 6.63], [3.54, 6.44, 10.4], [3.16, 4.49, 5.44]], "Si": [[7.23, 3.83, 2.09], [3.27, 2.68, 9.87], [4.55, 5.17, 10.52], [9.52, 4.53, 8.55], [7.93, 1.97, 4.49], [10.83, 7.42, 3.76], [0.6, 9.22, 5.73], [0.13, 3.38, 3.43], [2.43, 7.09, 0.12], [11.02, 10.73, 8.1], [8.1, 6.31, 3.39], [5.07, 1.1, 5.33], [4.4, 7.2, 6.56], [9.38, 1.68, 9.35], [7.56, 1.46, 0.44], [9.75, 0.9, 2.63], [5.2, 11.13, 7.97], [0.45, 3.15, 9.61], [7.19, 6.16, 9.17], [3.04, 3.37, 4.28], [9.16, 4.31, 5.53], [3.51, 9.94, 5.9], [0.39, 9.26, 10.72], [6.57, 8.51, 7.93]]}}, "density": {"method": "The volume that VASP's r²SCAN+rVV10 gave after the learned potential's quench.", "known_error": "It was 4% from the measured density (root mean square) in 45 oxide glasses and dense films.", "g_per_cm3": 2.08}, "thermal_conductivity": {"method": "Calculated by the harmonic theory of Allen and Feldman, in r²SCAN+rVV10 without spin, by our plane-wave PAW DFT code. That relaxed the cell's atoms again at its volume, to 0.003 eV/Å, and found its force constants by perturbation theory, at 500 eV and Γ. They were interpolated to 4×4×4 wavevectors, with the long-ranged forces of the Born charges. A mode's diffusivity sums its couplings to the others by the heat flux, and we gave that sum's delta function a Gaussian's standard deviation of 1.7 meV, which is four spacings of the lower half of the modes. The modes have Bose–Einstein statistics, and the structure is frozen at every temperature. Anharmonicity, the long free paths of sound waves, any electrons' heat and a film's interfaces are left out.", "known_error": "It usually reads low, and it failed its check on films. For about 55 bulk oxide glasses at room temperature, it gave a median 0.8 of the measured value, and 0.65 to 1.1 for eight in ten. About a quarter of those were measured as diffusivities, which we multiplied by our own heat capacities. For 19 oxide and nitride films the median was 0.8 too, but that range was 0.5 to 1.6, and it predicted the changes between one laboratory's films no better than assuming none. In–Zn and In–Ga–Zn oxides read 0.45 to 0.75, and no oxide of Hf or Zr could be checked. Other temperatures are nearly unchecked, and the cold values can be much lower still, as Si₃N₄'s was at 100 K.", "at_300_k_w_per_m_k": 0.708, "along_x_y_and_z_at_300_k_w_per_m_k": [0.86, 0.717, 0.547], "by_temperature_w_per_m_k": {"100 K": 0.354, "150 K": 0.485, "200 K": 0.581, "250 K": 0.652, "300 K": 0.708, "400 K": 0.787, "500 K": 0.839, "600 K": 0.873}}, "dielectric_response": {"method": "Perturbation theory in r²SCAN+rVV10 by our DFT code, on a shifted 2×2×2 mesh, with the ions' part from the harmonic modes at Γ. One soft mode can dominate that part in a cell.", "known_error": "These weren't themselves checked against measurements. In 356 oxide cells both constants were a median 2% above those of a method in VASP, whose static constant erred by about 25% against measured oxides. That one was 1.6 to 1.8 times too high for five of nine films with much La or Zr, and only 0.4 to 0.6 of the four highest measured constants, those of Nb₂O₅, SrTa₂O₆, LaLuO₃ and a bismuth borate.", "electronic_dielectric_constant": 2.1, "static_dielectric_constant": 3.48, "mean_born_charges_e": {"B": 2.08, "O": -1.53, "Si": 3.14}}, "run_times": ["r²SCAN+rVV10 relaxation, perturbation theory with a field and Allen–Feldman sums in our DFT code (97 atoms): 375 s on 16 vCPUs (AMD EPYC)."]}